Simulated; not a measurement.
{"formula": "Mg2IrCu", "space_group": "P4/mmm", "property": "Mössbauer parameters", "of": {"nucleus": "193Ir"}, "method": {"name": "r²SCAN", "program": "dft", "known_error": "These runs use's own PAW data, which differ from the ground state's."}, "notes": ["Spin–orbit coupling is left out, which can move the gradients at and beside Ir. In our tests it moved some heavy elements' by next to nothing, and Bi's in Bi₂Se₃ by over half."], "values": {"sites": {"Ir": {"isomer_shift_mm_per_s": 0.02, "quadrupole_splitting_mm_per_s": -2.45, "Vzz_1e21_V_per_m2": -15.9, "asymmetry": 0, "Vzz_axis": "along c"}}}, "structure": {"cell": {"a": 4.342, "c": 3.143}, "sites": [["Mg", "2e", 0, 0.5, 0.5], ["Ir", "1a", 0, 0, 0], ["Cu", "1c", 0.5, 0.5, 0]], "relaxed_in": "r²SCAN", "starting_structure": "a calculated one from the Alexandria database"}, "ground_state": {"method": "r²SCAN", "program": "dft", "energy_above_hull_meV_per_atom": 32, "magnetic_order": "none"}, "notes_on_the_results": {"notes": ["The parameters are for atoms at rest. Velocities are for the γ ray of 73 keV. The splitting has the sign of eQVzz, for the ground level's tabulated quadrupole moment Q of +751 mb (Stone, IAEA, INDC(NDS)-0833, 2021).", "By Löwdin's projections in the DFT code, Ir's d orbitals hold 8.70 electrons, and dxy + dx²−y² − (dxz + dyz)/2 − dz² is +0.08, with z along the axis of Vzz. These counts move charge from anions to cations, so they compare only between sites with like neighbours, and to about 0.03 electron. A positive imbalance makes Vzz more positive, but uneven p orbitals, which aren't counted, often outweigh it.", "The isomer shift is against Ir metal, from the density at the nucleus by a straight line that is fitted to the measured shifts of 7 sites. So few sites make the known error itself unsure, and five of them are complex ions, which we calculated in salts of our own choice."]}, "run_times": {"this_property": ["r²SCAN single point with electric field gradients (4 atoms, 16,200 k-points): 45 s on 4 vCPUs (Intel Xeon).", "r²SCAN single point with electric field gradients on a coarser k-mesh as a check (4 atoms, 6,656 k-points): 23 s on 4 vCPUs (Intel Xeon).", "r²SCAN single point (4 atoms, 3,388 k-points): 13 s on 4 vCPUs (AMD EPYC).", "Together these used 5.4 vCPU-minutes."]}}